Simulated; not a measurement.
{"formula": "Ge5Te4S", "space_group": "Imm2", "property": "electronic permittivity and Born charges", "method": {"name": "HSE06 perturbation theory, with the ions held, on the structure from r²SCAN+rVV10", "program": "dft", "known_error": "In our tests of HSE06 on 19 crystals without moments, the electronic permittivity was typically 2% from the measured one, and at worst 35% too low."}, "notes": ["The values leave out spin–orbit coupling."], "caution": "Some of these results are doubtful; see the notes after them.", "structure": {"cell": {"a": 4.07, "b": 29.217, "c": 4.345}, "sites": [["Ge", "2a", 0, 0, 0], ["Ge", "4d", 0, 0.2, 0.0633], ["Ge", "4d", 0, 0.4055, 0.0676], ["Te", "4d", 0, 0.099, 0.1328], ["Te", "4d", 0, 0.3021, 0.1307], ["S", "2b", 0, 0.5, 0.1501]], "relaxed_in": "r²SCAN+rVV10", "starting_structure": "a calculated one from the Alexandria database"}, "values": {"electronic_permittivity": null, "refractive_index": null, "principal_refractive_indices": null, "birefringence": null, "reflectance_below_the_gap": null, "electronic_polarisability_Å3_per_formula_unit": null, "electronic_permittivity_tensor": null, "born_charges_e": null}, "ground_state": {"method": "r²SCAN+rVV10", "program": "dft", "energy_above_hull_meV_per_atom": 73, "magnetic_order": "none"}, "notes_on_the_results": {"notes": ["The numbers that follow are only as calculated, and are too unsure to count as results. The response to a field didn't converge with the k-points of our usual mesh, and no finer one was run.", "Electronic permittivity ε∞, with the ions held: 24.14 along a, 32.68 along b and 21.85 along c, with a mean of 26.22. Well below the gap and above the vibrations, the mean gives a refractive index of 5.121, and the birefringence is 1.042.", "Born charges in e, as means over directions: Ge1 +4.29 (principal values +1.66, +4.07 and +7.13), Ge2 +5.15 (principal values +3.94, +5.20 and +6.31), Ge3 +5.24 (principal values +4.27, +5.44 and +6.01), Te1 −5.33 (principal values −6.67, −5.13 and −4.18), Te2 −4.99 (principal values −5.84, −5.19 and −3.95), S −4.43 (principal values −6.62, −4.69 and −1.98).", "Where the gap without exact exchange is narrow or closed, as it is here, HSE06's electronic permittivity can be far off.", "The structure's stability wasn't tested in HSE06. In r²SCAN+rVV10 a vibration at Γ is imaginary, at 68i cm⁻¹.", "The remaining notes are on the crystal's structure and ground state.", "In r²SCAN+rVV10, a gap as narrow as this crystal's is often half the real one, or less."]}, "run_times": {"this_property": ["HSE06 single point (10 atoms, 48 k-points): 42 s on 16 vCPUs (AMD EPYC).", "HSE06 DFPT permittivity and Born charges with their ground state (10 atoms, 48 k-points): 3.8 h on 32 vCPUs (AMD EPYC).", "Together these used 122 vCPU-hours."]}}